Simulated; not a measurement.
{"formula": "ZnMoTeO6", "space_group": "P2_12_12", "property": "piezoelectric response", "method": {"name": "r²SCAN+rVV10, from the Berry phases and stresses of strained cells, the Born charges and the vibrations at Γ, at 0 K, with the response to a field in r²SCAN", "program": "dft", "known_error": "In our tests of r²SCAN on three crystals like wurtzite, d₃₃ was 2 to 20% from the measured one, and a soft crystal's coefficients, or those whose electrons' and atoms' parts largely cancel, can be much further off."}, "notes": ["The coefficients are the independent ones of one domain, in Voigt's notation, with x along a and y in the plane of a and b. e is for a held strain, and d for a free crystal.", "The values leave out spin–orbit coupling.", "The remaining notes are on the crystal's structure and ground state.", "In a wide-gap oxide of Ti, V, Nb, Ta, Mo or W, the gap in r²SCAN+rVV10 is typically 0 to 15% below the measured edge of absorption, by our tests."], "caution": "Some of these results are doubtful; see the notes after them.", "structure": {"cell": {"a": 5.019, "b": 5.241, "c": 8.812}, "sites": [["Zn", "2a", 0, 0, 0.0237], ["Mo", "2b", 0, 0.5, 0.6892], ["Te", "2b", 0, 0.5, 0.2478], ["O", "4c", 0.1523, 0.2845, 0.5721], ["O", "4c", 0.2238, 0.6745, 0.1072], ["O", "4c", 0.2367, 0.1772, 0.2068]], "relaxed_in": "r²SCAN+rVV10", "starting_structure": "a measured one from the Crystallography Open Database"}, "values": {"largest_longitudinal_e_C_per_m2": 0.07, "largest_longitudinal_d_pC_per_N": 1.3, "largest_shear_d_pC_per_N": 5.6, "size_of_hydrostatic_d_pC_per_N": 0.0, "largest_longitudinal_g_mV_m_per_N": 9.5, "largest_thickness_coupling_k2_percent": 0.0, "largest_shear_thickness_coupling_k2_percent": 0.2, "largest_clamped_film_e31f_C_per_m2": 0.14, "largest_harvesting_figure_GPa": 0.1, "e_C_per_m2": {"e14": 0.0, "e25": -0.12, "e36": -0.05}, "d_pC_per_N": {"d14": 0.1, "d25": -5.6, "d36": -1.0}, "elastic_constants_GPa": {"C11": 178, "C12": 83.6, "C13": 36.3, "C22": 156, "C23": 19.8, "C33": 87.6, "C44": 19.9, "C55": 21.9, "C66": 51.1}}, "ground_state": {"method": "r²SCAN+rVV10", "program": "dft", "energy_above_hull_meV_per_atom": 13, "magnetic_order": "none"}, "notes_on_the_results": {"notes": ["The longitudinal e is largest in size along (x, y, z) = (0.58, 0.58, 0.58), at −0.07 C/m². Of that, −0.38 comes from the electrons with the atoms held, and +0.31 from the atoms' shifts.", "A plate's most nearly longitudinal thickness vibration has a coupling k² of under 0.1%, however the plate is cut. A shear thickness vibration's k² is up to 0.2%, with the normal along (x, y, z) = (0.00, 0.52, 0.85). Its motion is along (x, y, z) = (1.00, 0.00, 0.00), with an e of 0.08 C/m² in size and a stiffness at zero field of 29.9 GPa. The static permittivity along that normal is 11.5.", "In a film that its substrate holds in the plane, the transverse coefficient e₃₁,f, which is the charge on its faces for a stretch in the plane, is up to 0.14 C/m² in size, with the film's normal along (x, y, z) = (0.38, 0.84, 0.38). With that normal, e₃₁,f is +0.14 C/m² for a stretch along (x, y, z) = (0.72, −0.01, −0.69), against −0.05 for one across that. Of the +0.14, +0.54 comes from the electrons with the atoms held, and −0.40 from the atoms' shifts, to which the vibration at 127 cm⁻¹ (66% O and 30% Zn, by kinetic energy) gives −0.28. The harvesting figure e₃₁,f²/ε is up to 0.1 GPa, with the normal along (x, y, z) = (0.44, 0.73, 0.53), where e₃₁,f is 0.13 C/m² in size and the film's relative permittivity is 17.4.", "In size, the largest longitudinal d is 1.3 pC/N, along (x, y, z) = (0.58, 0.58, 0.58). The largest voltage coefficient g of a plate with electrodes on its faces, which is d over the free crystal's permittivity, both along its normal, is 9.5 mV m/N, along (x, y, z) = (0.53, 0.49, 0.69). The largest shear coefficient of any cut is 5.6 pC/N in size, with the field along b, and the shear in the plane normal to the field. The crystal isn't polar, so an equal pressure on all sides gives no polarisation.", "The electrons' and the atoms' parts largely cancel, so e and the figures that follow from it are rough."]}, "run_times": {"this_property": ["r²SCAN+rVV10 finite-difference Γ-point phonons with their ground state (18 atoms, 48 k-points): 71 s on 16 vCPUs (AMD EPYC).", "r²SCAN DFPT permittivity and Born charges with their ground state (18 atoms, 48 k-points, further k-points of its own for the field's response): 14 s on 16 vCPUs (AMD EPYC).", "r²SCAN+rVV10 single point with Berry-phase polarisation, 7 runs (18 atoms, 75 k-points): 43 to 62 s each on 4 vCPUs (AMD EPYC), summing to 6.6 min.", "Together these used 49 vCPU-minutes."]}}